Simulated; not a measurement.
{"material": "amorphous SiO₂/largely crystalline HfO₂ with an oxide layer of 50% Li and 50% U", "family": "dipole layers between amorphous silica and largely crystalline hafnia", "design": {"dopant": "Li", "codopant": "U", "share": 50}, "added_cations_1e14_per_cm2": {"Li": 3.63, "U": 3.63}, "method": "Learned potentials made this structure. NEP89 quenched the two films, and PET-MAD relaxed them, and then, with every mass set to 25 u, melted the middle of the stack at 5000 K, held it at 3200 K for 4.5 ps, cooled it to 1400 K in 9 ps and then to 100 K, and relaxed it. r²SCAN at 500 eV (PAW, Γ point, dipole correction) then relaxed it for up to 12 steps, towards 0.12 eV/Å. Atoms tagged 0 stayed where the potentials put them, and those tagged 2 moved as one body. The undoped stacks' and crystalline oxides' values were calculated beforehand in the DFT code, with the same PAW files. A threshold shift is the vacuum step of a blank, which is the same stack with a layer of HfO₂, less this stack's.", "check_against_measurements": "This method missed its check: for six elements, differences between mean shifts were 0.32 V off, where 0.25 was allowed and predicting no change gives 0.44. That supports a large change's direction, and not its size. The other quantities are unchecked. No measured shift was compared for Li. No measured shift was compared for U.", "limits": "There is no silicon channel, gate metal or fixed charge, and the layer was put at the interface by hand. The potentials have no explicit long-range electrostatics. PET-MAD's energies favour large dipoles more than r²SCAN's do, so it probably exaggerates differences between layers. The slab's free faces can set its gap. The melt's height is fixed by an assumed volume for each oxide, which the added thickness mostly repeats.", "note": "This is one small glass. Its step scatters from glass to glass by 0.6 to 1.2 V, depending on the layer, so only the mean of many is a prediction. A state's shares are as the DFT code divides it among the atoms, and another division would give other shares.", "zero_of_the_shifts": "The blank only adds HfO₂ to HfO₂, which should shift nothing, yet its vacuum step lies 0.26 ± 0.05 V from that of the stack with no layer, for an unknown cause. So the zero of these shifts is unsure by about that much, and those from the blank were mostly more negative than the measured ones.", "threshold_shift_of_all_cells_V": {"mean": -0.603, "standard_error": 0.077, "cells": 122, "mean_from_the_stack_with_no_layer": -0.338}, "r2SCAN": {"vacuum_step_hafnia_less_silica_eV": -2.095, "slab_gap_eV": 0.849, "highest_filled_state_shares": {"Si": 0.05, "O": 0.94, "Hf": 0.0, "Li": 0.0, "U": 0.0}, "lowest_empty_state_shares": {"Si": 0.0, "O": 0.09, "Hf": 0.0, "Li": 0.0, "U": 0.91}, "threshold_shift_V": 0.003, "largest_force_left_eV_per_angstrom": 0.065, "dopants": {"Li": {"effective_coordination_number": 3.0, "oxygen_bond_angstrom": 1.984, "share_of_its_oxygens_on_Si": 0.5, "share_of_its_oxygens_on_Hf": 0.4}, "U": {"effective_coordination_number": 5.37, "oxygen_bond_angstrom": 2.065, "share_of_its_oxygens_on_Si": 0.35, "share_of_its_oxygens_on_Hf": 0.45}}, "Si_O_Si_bridges": 43, "oxygens_on_one_Si": 11, "O_O_bonds": 0}, "structure_from_the_learned_potentials": {"cell_angstrom": [10.5, 10.5, 29.0], "elements": "Si O Si Si Si O O O O Si O O Si O O O O O Si O O Si O O Si Si O Si O Si O O O O Si O O Si O Si O O O Si Si O Si Si Si O Si O O O Si O O O O O O O O Si O O O O O Si O O O Hf Hf Hf Hf Hf Hf O Hf O Hf O O O O O Hf Hf O O O O Hf O O O Hf O O O O O Hf O O O O Hf Hf Hf Hf O O O O O O O O Hf O Hf O O O Hf O O O O Hf O O O O Hf O Hf O O Hf O O O O O O Li O U O Li O U O O U O O Li O U O Li", "tags": "1111011000111011111000110010011000100100011110010011110001100100001101111212212111112121222112222111121212112122121122111121122111221122222212221111111111111111111111", "positions_angstrom": [[0.887, 6.45, 11.882], [1.051, 2.117, 12.453], [8.712, 10.143, 10.917], [2.647, 7.795, 9.574], [8.864, 7.868, 6.315], [4.94, 5.164, 16.205], [5.264, 7.856, 16.473], [5.533, 2.681, 6.652], [7.373, 4.471, 6.012], [2.384, 2.802, 8.868], [3.776, 0.646, 17.946], [9.0, 3.641, 10.295], [5.277, 6.967, 10.763], [10.433, 10.126, 8.543], [1.438, 7.116, 10.532], [8.69, 0.878, 9.814], [9.769, 6.686, 12.194], [3.229, 1.598, 9.57], [7.813, 7.558, 9.347], [9.747, 3.645, 5.364], [7.304, 3.575, 8.457], [9.928, 2.061, 5.744], [6.257, 6.85, 12.077], [5.291, 1.126, 12.92], [4.35, 5.27, 8.772], [6.373, 3.944, 7.163], [1.672, 7.178, 13.091], [0.784, 9.171, 7.531], [3.167, 4.187, 8.653], [4.224, 6.601, 16.354], [1.022, 4.824, 11.947], [6.188, 0.344, 5.634], [8.029, 0.079, 7.479], [1.421, 7.861, 8.217], [1.691, 3.389, 11.568], [2.064, 2.247, 7.405], [4.922, 0.519, 7.986], [8.136, 3.193, 11.601], [10.311, 8.581, 6.394], [8.949, 4.845, 6.145], [3.718, 6.763, 8.852], [3.28, 6.991, 15.106], [10.208, 5.991, 17.915], [8.526, 4.537, 9.03], [4.058, 0.226, 9.334], [1.906, 10.106, 6.848], [2.13, 1.106, 6.271], [10.242, 1.226, 12.81], [5.07, 1.144, 6.486], [5.334, 5.141, 7.504], [6.134, 0.927, 11.564], [7.391, 10.44, 11.819], [3.12, 9.421, 9.367], [8.196, 5.998, 9.671], [7.746, 10.481, 5.873], [3.649, 1.097, 5.688], [9.071, 6.394, 5.64], [5.153, 5.32, 10.227], [6.697, 2.46, 11.226], [9.815, 1.931, 7.373], [0.899, 1.515, 5.273], [3.871, 7.676, 11.013], [9.45, 4.824, 7.702], [9.256, 0.728, 8.312], [8.181, 7.773, 7.8], [7.981, 8.925, 5.434], [3.242, 3.341, 11.906], [8.959, 2.218, 12.593], [8.751, 1.072, 5.156], [1.73, 7.173, 14.685], [8.609, 8.654, 10.275], [1.26, 3.119, 9.985], [6.442, 3.487, 19.178], [7.005, 9.108, 23.415], [3.455, 7.111, 19.58], [8.755, 6.524, 22.316], [5.252, 1.272, 22.313], [5.086, 2.213, 18.422], [5.252, 6.522, 22.317], [5.2, 0.233, 10.481], [7.032, 5.278, 19.688], [3.371, 6.618, 17.729], [3.465, 10.283, 19.712], [3.386, 3.206, 18.069], [1.751, 10.403, 23.784], [5.292, 6.278, 20.172], [0.008, 5.115, 21.836], [8.698, 9.076, 19.848], [0.004, 9.111, 23.415], [1.752, 6.522, 22.32], [10.5, 10.365, 21.831], [8.784, 5.146, 14.98], [0.486, 3.404, 18.843], [3.501, 10.36, 21.829], [0.004, 3.859, 23.417], [7.004, 2.385, 22.025], [1.751, 2.709, 23.841], [8.596, 3.566, 16.975], [8.874, 7.646, 18.294], [8.982, 8.176, 16.22], [6.667, 3.293, 14.433], [8.754, 7.96, 23.843], [8.736, 3.99, 19.884], [5.252, 10.401, 23.786], [6.788, 9.937, 19.634], [0.004, 7.641, 22.025], [2.287, 8.736, 19.602], [1.656, 0.947, 19.922], [8.751, 10.401, 23.79], [10.344, 10.338, 19.644], [8.754, 1.273, 22.315], [3.504, 9.108, 23.414], [1.693, 2.191, 17.816], [1.753, 7.962, 23.844], [0.002, 9.0, 18.041], [6.956, 0.981, 18.367], [7.005, 10.358, 21.83], [3.502, 7.635, 22.028], [7.404, 5.982, 17.788], [7.181, 8.786, 17.917], [5.316, 10.259, 15.416], [8.447, 2.425, 18.643], [0.003, 2.393, 22.022], [7.003, 4.703, 16.085], [8.787, 6.469, 20.114], [7.004, 7.635, 22.026], [8.75, 5.151, 23.787], [10.292, 4.708, 16.302], [1.744, 6.17, 20.193], [5.178, 1.046, 20.202], [5.253, 2.709, 23.84], [3.499, 5.108, 21.834], [0.005, 5.08, 19.718], [4.993, 8.919, 19.662], [7.001, 5.109, 21.832], [3.502, 2.386, 22.026], [5.251, 5.15, 23.789], [3.502, 3.857, 23.417], [8.755, 2.71, 23.843], [1.75, 1.274, 22.312], [1.154, 3.262, 16.249], [5.254, 7.96, 23.84], [7.003, 3.857, 23.415], [1.753, 5.152, 23.796], [1.58, 0.471, 16.528], [0.88, 5.973, 15.292], [9.974, 1.026, 17.923], [7.864, 10.492, 15.594], [6.742, 6.494, 14.924], [3.464, 1.982, 13.155], [1.136, 8.616, 15.233], [10.405, 10.004, 16.117], [10.02, 10.418, 11.842], [4.928, 3.829, 11.416], [4.016, 2.05, 15.069], [7.979, 6.434, 13.216], [6.235, 7.706, 9.634], [10.314, 0.647, 14.341], [6.958, 8.701, 15.734], [7.916, 8.359, 13.8], [7.758, 4.569, 12.372], [3.487, 0.197, 16.1], [8.878, 1.141, 20.231], [5.957, 1.579, 14.941], [5.994, 2.792, 16.722], [3.665, 3.695, 16.104]]}, "structure_after_r2SCAN": {"cell_angstrom": [10.5, 10.5, 29.0], "elements": "Si O Si Si Si O O O O Si O O Si O O O O O Si O O Si O O Si Si O Si O Si O O O O Si O O Si O Si O O O Si Si O Si Si Si O Si O O O Si O O O O O O O O Si O O O O O Si O O O Hf Hf Hf Hf Hf Hf O Hf O Hf O O O O O Hf Hf O O O O Hf O O O Hf O O O O O Hf O O O O Hf Hf Hf Hf O O O O O O O O Hf O Hf O O O Hf O O O O Hf O O O O Hf O Hf O O Hf O O O O O O Li O U O Li O U O O U O O Li O U O Li", "tags": "1111011000111011111000110010011000100100011110010011110001100100001101111212212111112121222112222111121212112122121122111121122111221122222212221111111111111111111111", "positions_angstrom": [[0.838, 6.477, 11.888], [1.024, 2.166, 12.422], [8.702, 10.156, 10.916], [2.625, 7.796, 9.562], [8.864, 7.868, 6.315], [4.753, 5.115, 16.125], [5.086, 7.778, 16.513], [5.533, 2.681, 6.652], [7.373, 4.471, 6.012], [2.384, 2.802, 8.868], [3.566, 0.574, 18.011], [8.998, 3.649, 10.287], [5.257, 6.963, 10.748], [10.433, 10.126, 8.543], [1.412, 7.153, 10.556], [8.688, 0.887, 9.819], [9.705, 6.683, 12.247], [3.216, 1.593, 9.581], [7.818, 7.565, 9.344], [9.747, 3.645, 5.364], [7.304, 3.575, 8.457], [9.928, 2.061, 5.744], [6.234, 6.828, 12.091], [5.257, 1.126, 12.901], [4.35, 5.27, 8.772], [6.373, 3.944, 7.163], [1.578, 7.196, 13.131], [0.784, 9.171, 7.531], [3.167, 4.187, 8.653], [4.021, 6.531, 16.394], [0.993, 4.856, 11.935], [6.188, 0.344, 5.634], [8.029, 0.079, 7.479], [1.421, 7.861, 8.217], [1.676, 3.432, 11.544], [2.064, 2.247, 7.405], [4.922, 0.519, 7.986], [8.095, 3.194, 11.551], [10.311, 8.581, 6.394], [8.949, 4.845, 6.145], [3.718, 6.763, 8.852], [3.024, 7.072, 15.251], [10.072, 5.826, 17.981], [8.523, 4.548, 9.017], [4.043, 0.223, 9.319], [1.906, 10.106, 6.848], [2.13, 1.106, 6.271], [10.215, 1.288, 12.788], [5.07, 1.144, 6.486], [5.334, 5.141, 7.504], [6.118, 0.914, 11.536], [7.378, 10.445, 11.829], [3.106, 9.418, 9.384], [8.189, 6.003, 9.675], [7.746, 10.481, 5.873], [3.649, 1.097, 5.688], [9.071, 6.394, 5.64], [5.154, 5.318, 10.228], [6.665, 2.445, 11.192], [9.815, 1.931, 7.373], [0.899, 1.515, 5.273], [3.858, 7.663, 11.028], [9.45, 4.824, 7.702], [9.256, 0.728, 8.312], [8.181, 7.773, 7.8], [7.981, 8.925, 5.434], [3.221, 3.365, 11.913], [8.913, 2.262, 12.586], [8.751, 1.072, 5.156], [1.497, 7.192, 14.728], [8.608, 8.664, 10.285], [1.253, 3.142, 9.973], [6.303, 3.336, 19.208], [6.837, 8.986, 23.47], [3.312, 6.962, 19.646], [8.587, 6.402, 22.371], [5.085, 1.15, 22.368], [4.978, 2.06, 18.426], [5.085, 6.399, 22.372], [5.184, 0.211, 10.474], [6.881, 5.132, 19.752], [3.245, 6.433, 17.803], [3.328, 10.148, 19.776], [3.356, 3.14, 18.042], [1.584, 10.281, 23.839], [5.155, 6.146, 20.223], [-0.16, 4.993, 21.892], [8.543, 8.955, 19.949], [-0.164, 8.988, 23.471], [1.585, 6.4, 22.375], [10.333, 10.242, 21.887], [8.595, 5.03, 14.963], [0.725, 3.32, 19.206], [3.334, 10.237, 21.884], [-0.164, 3.736, 23.473], [6.837, 2.263, 22.081], [1.584, 2.586, 23.896], [8.473, 3.468, 16.977], [8.777, 7.514, 18.417], [8.673, 7.654, 16.315], [6.417, 3.338, 14.36], [8.587, 7.837, 23.898], [8.636, 3.849, 19.82], [5.085, 10.278, 23.841], [6.661, 9.85, 19.727], [-0.163, 7.519, 22.08], [2.191, 8.601, 19.559], [1.512, 0.777, 19.993], [8.584, 10.279, 23.845], [10.164, 10.265, 19.689], [8.587, 1.151, 22.37], [3.336, 8.986, 23.469], [1.648, 2.118, 17.969], [1.586, 7.84, 23.899], [-0.277, 8.979, 18.057], [6.789, 0.819, 18.337], [6.838, 10.236, 21.885], [3.335, 7.512, 22.083], [7.184, 5.828, 17.832], [7.065, 8.634, 17.982], [5.552, 10.235, 15.488], [8.24, 2.297, 18.634], [-0.165, 2.27, 22.078], [6.838, 4.642, 16.138], [8.602, 6.335, 20.173], [6.837, 7.513, 22.082], [8.583, 5.028, 23.842], [10.141, 4.654, 16.308], [1.582, 6.103, 20.262], [5.045, 0.95, 20.233], [5.086, 2.586, 23.895], [3.332, 4.985, 21.889], [-0.082, 4.936, 19.801], [4.897, 8.823, 19.742], [6.833, 4.987, 21.887], [3.335, 2.263, 22.081], [5.084, 5.028, 23.845], [3.334, 3.735, 23.472], [8.587, 2.587, 23.898], [1.583, 1.152, 22.367], [0.991, 3.208, 16.44], [5.086, 7.838, 23.895], [6.836, 3.734, 23.47], [1.586, 5.029, 23.852], [1.491, 0.38, 16.547], [0.694, 5.919, 15.267], [9.94, 1.089, 18.031], [8.299, 10.302, 15.873], [6.603, 6.417, 14.935], [3.34, 1.92, 13.103], [0.781, 8.581, 15.232], [10.252, 10.184, 16.124], [9.993, 10.449, 11.868], [4.917, 3.859, 11.452], [3.928, 1.866, 15.092], [7.902, 6.373, 13.239], [6.241, 7.716, 9.66], [10.31, 0.817, 14.336], [6.909, 8.432, 15.884], [7.797, 8.299, 13.912], [7.666, 4.568, 12.317], [3.431, 0.129, 16.113], [8.637, 1.011, 20.251], [5.89, 1.591, 14.883], [5.916, 2.703, 16.698], [3.478, 3.622, 16.121]]}, "run_times": ["melt and quench of 2 cells with the learned potential PET-MAD, 64 runs (166 atoms): 2,204 to 5,526 s each on 4 vCPUs (AMD EPYC, Intel Xeon).", "r²SCAN relaxation, 127 runs (166 atoms): 460 to 5,782 s each on 16 vCPUs (AMD EPYC, Intel Xeon).", "HSE06 single point, 4 runs (166 atoms): 668 to 1,312 s each on 16 vCPUs (AMD EPYC, Intel Xeon)."]}